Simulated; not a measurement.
{"formula": "Y2Pt3AuGa4", "space_group": "P-4m2", "property": "Mössbauer parameters", "of": {"nucleus": "197Au"}, "method": {"name": "r²SCAN", "program": "dft", "known_error": "Those of linear gold(I) were 11 to 38% too small, and those of square-planar gold(III) up to 1.9 mm/s off, most of all where the measured one is near zero."}, "notes": ["Spin–orbit coupling is left out, which can move the gradients at and beside Pt and Au. In our tests it moved some heavy elements' by next to nothing, and Bi's in Bi₂Se₃ by over half.", "The line was fitted to shifts from −1.47 to +2.45 mm/s, so one outside that range may be further off."], "values": {"sites": {"Au": {"isomer_shift_mm_per_s": null, "quadrupole_splitting_mm_per_s": 0.69, "Vzz_1e21_V_per_m2": 6.49, "asymmetry": 0, "Vzz_axis": "along c"}}}, "structure": {"cell": {"a": 4.226, "c": 10.459}, "sites": [["Y", "2g", 0, 0.5, 0.2583], ["Pt", "1a", 0, 0, 0], ["Pt", "2g", 0, 0.5, 0.6326], ["Au", "1b", 0.5, 0.5, 0], ["Ga", "1c", 0.5, 0.5, 0.5], ["Ga", "1d", 0, 0, 0.5], ["Ga", "2g", 0, 0.5, 0.8637]], "relaxed_in": "r²SCAN", "starting_structure": "a calculated one from the Alexandria database"}, "ground_state": {"method": "r²SCAN", "program": "dft", "energy_above_hull_meV_per_atom": 26, "magnetic_order": "none"}, "notes_on_the_results": {"notes": ["The parameters are for atoms at rest. Velocities are for the γ ray of 77.3 keV. The splitting has the sign of eQVzz, for the ground level's tabulated quadrupole moment Q of +547 mb (Stone, IAEA, INDC(NDS)-0833, 2021).", "At Au the isomer shift comes out as +2.77 mm/s.", "At Au, a coarser mesh of k-points changes the quadrupole splitting by 0.06 mm/s.", "By Löwdin's projections in the DFT code, Au's d orbitals hold 9.57 electrons, and dxy + dx²−y² − (dxz + dyz)/2 − dz² is +0.01, with z along the axis of Vzz. These counts move charge from anions to cations, so they compare only between sites with like neighbours, and to about 0.03 electron. A positive imbalance makes Vzz more positive, but uneven p orbitals, which aren't counted, often outweigh it.", "The isomer shift is against a source in Pt, from the density at the nucleus by a straight line that is fitted to the measured shifts of 12 sites. It misses those by nearly a fifth of their range, so the shift isn't given as a value."]}, "run_times": {"this_property": ["r²SCAN single point with electric field gradients (10 atoms, 2,250 k-points): 87 s on 4 vCPUs (Intel Xeon).", "r²SCAN single point with electric field gradients on a coarser k-mesh as a check (10 atoms, 968 k-points): 44 s on 4 vCPUs (Intel Xeon).", "r²SCAN single point (10 atoms, 486 k-points): 43 s on 4 vCPUs (AMD EPYC).", "Together these used 12 vCPU-minutes."]}}